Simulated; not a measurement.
{"formula": "InNbO4", "space_group": "P2/c", "property": "the bulk modulus, at the volume where the RPA's energy is least", "method": {"name": "the RPA on the bulk modulus, starting from the crystal as relaxed in r²SCAN", "program": "VASP 6.6.1; our DFT code", "by_quantity": ["bulk modulus: RPA"], "in_general": "Exact exchange plus correlation in the random-phase approximation (RPA), on r²SCAN's orbitals (usually PBEsol's with Na), at five volumes, without vibrations. The ground state's method gives the curve's shape. Against measurements listed by Goldzak et al. (2022) and Levämäki et al. (2014), it missed on average by 2% for seven simple insulators, 4% for ten nonmagnetic transition metals and 7% for five soft metals. r²SCAN missed by 3, 8 and 6%. VASP gives the exchange and correlation energies, or our DFT code for a soft metal, and the other repeats them only in a separate check. Our own scripts choose the cells, combine and extrapolate the runs, and fit the curve.", "caveats": ["The error is judged from the energies' scatter and their changes with the settings, and from the error of the volume, on which a modulus depends steeply. It leaves out the RPA's own error."]}, "notes": ["VASP calculated the energy by the RPA, with exact exchange, on r²SCAN's orbitals, at 9.90, 10.94, 12.09, 13.37 and 14.77 Å³ per atom. The cell's shape changes as it does under a slight pressure in r²SCAN. At each volume, r²SCAN relaxed the atoms.", "The exact exchange has a correction for the frozen outer core of In, from separate runs with and without those shells in the valence.", "The error is judged from the energies' scatter and their changes with the settings, and from the error of the volume, on which a modulus depends steeply. It leaves out the RPA's own error. The calculations went as far as 27 k-points, with reduced cutoffs on the finest mesh."], "structure": {"cell": {"a": 4.858, "b": 5.798, "c": 5.153, "beta": 91.02}, "sites": [["In", "2e", 0, 0.1811, 0.25], ["Nb", "2f", 0.5, 0.6782, 0.25], ["O", "4g", 0.2403, 0.1188, 0.5985], ["O", "4g", 0.2851, 0.3974, 0.0615]], "relaxed_in": "r²SCAN", "starting_structure": "a measured one from the Crystallography Open Database"}, "values": {"bulk_modulus_by_the_RPA_in_GPa": 194}, "notes_on_the_results": {"notes": ["Bulk modulus by the RPA: 194 ± 9 GPa, at zero pressure and without vibrations. That is at 12.03 Å³ per atom, where its energy is least.", "From the same cells r²SCAN gives 186 GPa, at its own 12.09 Å³ per atom. The two methods' own moduli differ by no more than the error, so this doesn't settle which is the larger.", "At those volumes the RPA's energy lies 267, 71, 0, 76 and 242 meV per atom above the lowest of them, and r²SCAN's figures are 269, 70, 0, 64 and 227.", "r²SCAN's curve is scaled and tilted to fit the RPA's energies, which scatter about it by 2.6 meV per atom. The symmetry is kept, so nothing here tests whether the crystal is stable."], "on_the_method": {"uncertainty_of_the_calculation": {"bulk modulus": "9 GPa"}}}, "run_times": {"this_calculation": ["Our DFT code, r²SCAN relaxation in a fixed cell, 9 runs (12 atoms, 256 k-points): from 5 s (1 step) to 25 s (9 steps) on 16 vCPUs, summing to 2.4 min."]}}